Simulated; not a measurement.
{"formula": "Zr4RuZn3", "space_group": "P4/mmm", "property": "relaxed structure and formation energy", "method": {"name": "r²SCAN", "program": "dft", "known_error": "On alloys and other crystals with few anions or none in our tests, it missed measured formation enthalpies by 0.05 eV per atom and volumes by 1.5% on average. Its competing phases and elements may have used any of our builds. Put on one zero, their energies agreed within 0.13 meV per atom in nine of ten, but about one magnetic run in fifty ended in another state."}, "notes": ["A learned potential took the relaxation's first steps, and DFT finished it. No distortion of lower symmetry was looked for, except any that an order of spins or orbitals brings, so the crystal may be unstable against one.", "The hull is built from a list of measured and predicted phases of these elements, in the same method. Most of those were relaxed by a learned potential and then loosely by DFT, which in a few left the potential's cell as it was.", "In our tests the cohesive energies of 22 transition metals missed by 0.4 eV per atom on average, and a compound carries its elements' errors in proportion.", "The states at the Fermi level are averaged over about 0.1 eV.", "A label such as Zr1 counts that element's sites, in the structure's order.", "The formation energy is relative to ω-Zr (lower in r²SCAN than its usual form), hcp Ru and hcp Zn.", "Our list of phases has no other structure of this formula, so none was compared."], "structure": {"cell": {"a": 3.3, "c": 13.281}, "sites": [["Zr", "2g", 0, 0, 0.1209], ["Zr", "2g", 0, 0, 0.3738], ["Ru", "1c", 0.5, 0.5, 0], ["Zn", "1d", 0.5, 0.5, 0.5], ["Zn", "2h", 0.5, 0.5, 0.2486]], "relaxed_in": "r²SCAN", "before_relaxation": {"source": "a calculated one from the Alexandria database", "space_group": "P4/mmm", "cell": {"a": 3.33, "c": 13.276}, "sites": [["Zr", "2g", 0, 0, 0.1204], ["Zr", "2g", 0, 0, 0.3738], ["Ru", "1c", 0.5, 0.5, 0], ["Zn", "1d", 0.5, 0.5, 0.5], ["Zn", "2h", 0.5, 0.5, 0.2486]]}}, "values": {"formation_energy_eV_per_atom": -0.405, "energy_above_hull_meV_per_atom": 16, "cohesive_energy_eV_per_atom": 4.59, "band_gap_eV": 0.0, "states_at_fermi_level_per_eV_per_atom": 0.31, "unenhanced_sommerfeld_coefficient_mJ_per_K2_per_mol_of_atoms": 0.73, "density_g_per_cm3": 7.6, "volume_Å3_per_atom": 18.07, "magnetic_order": "none", "dimensions_of_bonding": 3, "is_polar": false, "nearest_neighbours_Å": {"Zr–Ru": 2.83, "Zr–Zn": 2.87}, "neighbours": {"Zr1": "4 Ru at 2.83 Å, 4 Zn at 2.88 Å and 6 Zr (1 at 3.21, 4 at 3.30 and 1 at 3.36 Å)", "Zr2": "8 Zn at 2.87 Å and 6 Zr (4 at 3.30, 1 at 3.35 and 1 at 3.36 Å)", "Ru": "8 Zr at 2.83 Å, 4 Ru at 3.30 Å and 2 Zn at 3.30 Å", "Zn1": "8 Zr at 2.87 Å and 6 Zn (4 at 3.30 and 2 at 3.34 Å)", "Zn2": "8 Zr (4 at 2.87 and 4 at 2.88 Å), 5 Zn (4 at 3.30 and 1 at 3.34 Å) and 1 Ru at 3.30 Å"}, "lowest_mixture_of_other_formulas": [{"formula": "ZrZn", "space_group": "Pm-3m", "share_of_atoms": 0.75, "formation_energy_eV_per_atom": -0.322, "structure_is_from": "the Materials Project"}, {"formula": "ZrRu", "space_group": "Pm-3m", "share_of_atoms": 0.25, "formation_energy_eV_per_atom": -0.72, "structure_is_from": "the Materials Project"}], "energy_above_that_mixture_meV_per_atom": 16}, "notes_on_the_results": {"notes": ["No lower state came from starting with parallel or opposed spins. The first, coarse run had moments, which died in the relaxation."]}, "run_times": {"relaxation_and_ground_state": ["The learned potential PET-MAD, first guess at the structure, which DFT may not use (8 atoms): 15 s on 4 vCPUs (AMD EPYC).", "r²SCAN single point, 9 runs: from 9 s (8 atoms, 256 k-points, light settings) to 32 s (16 atoms, 128 k-points, spin-polarised, light settings) on 4 vCPUs (AMD EPYC), summing to 3.0 min.", "r²SCAN single point (16 atoms, 128 k-points, spin-polarised, light settings): 14 s on 16 vCPUs (AMD EPYC).", "r²SCAN relaxation, 2 runs (8 atoms, 256 k-points, spin-polarised, 5 steps): 13 s each on 16 vCPUs (AMD EPYC).", "r²SCAN single point with band energies (8 atoms, 288 k-points, bands at 169 k-points): 27 s on 4 vCPUs (AMD EPYC).", "Together these used 25 vCPU-minutes."]}}